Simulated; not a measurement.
{"property": "capture of carriers at a defect's level", "host": "wurtzite ZnO", "formula": "ZnO", "space_group": "P6_3mc", "defect": "Pt on a site of Zn", "symbol": "Pt_Zn", "level": "(+2/+1)", "series": ["Capture at the levels of Pt_Zn in wurtzite ZnO", "Capture at the (+2/+1) level of Pt_Zn in wurtzite ZnO, alone and with a neighbouring defect", "Capture at the (+2/+1) level of defects on a site of Zn in wurtzite ZnO", "Capture at the (+2/+1) level of Pt on a cation's site, in several hosts"], "method": "Every value is calculated by DFT, and not measured, in our plane-wave PAW DFT code. Each is under its method's name: the screened hybrid HSE06; DD-r²SCAN, which is r²SCAN with a share of 1/ε∞ = 0.229 of unscreened exact exchange; the middle-range hybrid HISS; or plain r²SCAN, whose gap is too narrow. The cell has 140 sites, on r²SCAN's lattice, with one mean-value k-point and smooth cutoffs centred on 510 eV (HSE06 and HISS) and 570 eV (DD-r²SCAN and r²SCAN). Each charge's start came from a search of many sites, shapes and spins in r²SCAN and HSE06. HSE06 relaxed those starts. To find two states that a downhill path joins, one charge's structure is then given the other charge and relaxed. Each method relaxed both states at those spins, and followed each along the line through the minima, with closed shells kept unpolarised. Lower electronic states were searched for at both minima's structures, and not at the other points. The points take a looser SCF tolerance than the default, which moved a test's energy by under 0.2 meV. Where the carrier leaves its orbital on the defect, the difference of the two curves is extended as a straight line. Levels have Kumagai and Oba's correction (Phys. Rev. B 89, 195205), and count from that method's own band edges. The ions beyond the cell are added, as a second vibration that a point charge displaces, to the relaxation energies, Huang–Rhys factors, light, barriers and cross-sections. Cross-sections follow Alkauskas, Yan and Van de Walle (Phys. Rev. B 90, 075202), on each method's anharmonic curves. All take HSE06's electron–phonon coupling with the bands within 26 meV of the edge, uncorrected for the cell's charge, and a point charge's Sommerfeld factor at HSE06's harmonic mean mass. That analysis is by our own code. There is no spin–orbit coupling, dispersion term, vibrational entropy or narrowing of the gap by vibrations.", "lab_check": {"result": "This kind missed most of the marks that were set before it was compared with measurements. Only its levels passed. The figures are HSE06's, mostly for Si, Ge and GaN, and no gate oxide or silicon nitride was checked.", "levels": "Passed in HSE06 and DD-r²SCAN, and missed in the other two. 55 of 57 were found, and missed by 0.13 eV on average (10% of the gap), and by up to 0.67. DD-r²SCAN's missed by 0.13, HISS's by 0.18 and r²SCAN's by 0.28. Differences within a host missed by 0.14 eV, which is 90% of their mean size, though those over 0.2 eV had the right sign in 93% of pairs. The only three in oxides (Ga₂O₃ and ZnO) were all about 0.4 eV too shallow (34 to 71% of their depth). HSE06's gaps of GaN and AlN are 8% too narrow, and the other hybrids' 5 to 16% too wide. Oxides' gaps may be further off.", "relaxation_energies": "Missed. 20 were too large by 0.17 eV on average (53% of the measured mean), as an offset and not a factor, and the other hybrids' were larger still. In GaN about 0.07 eV of that comes from how the measured ones are defined. Changes within a host were good to 28%, and those over 0.1 eV had the right sign in 96% of pairs. Ten phonon energies were 37% too low, largely as they leave out the ions beyond the cell.", "light": "Missed. All 16 energies were too low, by 0.45 eV on average (17%; DD-r²SCAN's missed by 12% and HISS's by 11%) and by up to 1.3 in ZnO, though changes over 0.2 eV within a host all had the right sign. Ten widths in GaN were within 11% on average, but their order was unreliable.", "cross_sections": "Missed badly. 30 of 44 got a value. The 16 that release under three times their relaxation energy were off by a median factor of 10, and by up to 10⁵. The other 14 were off by a median factor of about 6,000, and by up to 10¹⁰ or more, nearly all too low, as were all 7 at attractive centres.", "barriers": "Missed. The cross-sections' own had a value for only 11, which missed by 0.02 eV on average, or as much as their size. Of the 16 classical barriers on the curves, 8 were under 0.1 eV, and the rest were 0.12 to 2.3 eV. So a high barrier or a small cross-section here doesn't show that the real capture is slow."}, "known_error": "A random sample, of 69 levels of 25 defects, was repeated in HSE06 in a cell about twice as large, at one k-point. In gaps over 2 eV the levels moved by 0.3% of the gap on average, the relaxation energies by 1.5% of their mean and the barriers by 5% of theirs. In narrower gaps those were 1.3%, 7% and 27%, the last mostly in a few cases. Cross-sections typically moved under twofold, but at worst by over 10⁵ (in Ge). By the later, fuller set of those repeats, about one in nine distances between the minima, and one in seven Huang–Rhys factors, moved by 10% or more. Searching 26 crossings in all coordinates changed their barriers by about 20% of their mean, and lowered 5 by over 0.1 eV. In a small cell, VASP's HSE06 repeated 172 sums of the two relaxation energies to 0.3% of their mean in the wider gaps, and to 0.5% in the narrower. In one more it ended in another electronic state, and was 55% higher. A barrier that rests on an extended curve is rough. Searching 47 defects again, with three times the random moves, found a state that was over 0.1 eV lower at 5 of their 154 stable charges (3%), all in oxides.", "definitions": "Q is the mass-weighted distance along the straight line from the higher charge's minimum (x = 0) to the lower's (x = 1). A charge's relaxation energy is its energy at the other's structure above its own minimum. Its phonon energy is from the cell's curvature along Q about that minimum, and its Huang–Rhys factor counts the phonons in its relaxation. A barrier on the curves is the least classical energy at which the two states meet, with the carrier at its band's edge. Tunnelling or a crossing off the line can make a real activation energy far lower, and a repulsive centre's field adds to it. Marcus's is (released − λ)²/4λ, for the mean relaxation energy λ, where the two are within twofold. A capture is inverted if it releases more than the final charge's relaxation energy. Light's energies are vertical ones, between the level and that band's edge. They're given where they lie in the gap and both charges keep the carrier on the defect, and don't show that it glows. A width is at half height, for a Gaussian. It takes one vibration along the line for all those in the cell, and so is narrower than they would give wherever soft and stiff ones both take part. A cross-section is for direct capture by many phonons alone, into one final structure, and is the coefficient over √(3kT/m), with the density-of-states mass. It leaves out capture through excited or hydrogen-like states, other vibrations, Auger capture and light, so a real one can be far larger. The carrier is taken to be in its band, though many oxides trap holes by themselves. A host's atom between the sites, with an empty site beside it, has sometimes just swung aside by about 1 Å, with its bonds whole. A small v is a vacancy.", "notes_with_values_in_HSE06_unless_they_name_another_method": ["Some of these results are doubtful; see the notes after them."], "band_gap_eV": {"HSE06": 2.54, "DD-r²SCAN": 3.35, "HISS": 3.46, "r²SCAN": 1.26}, "level_above_valence_band_eV": {"HSE06": 0.73, "DD-r²SCAN": 1.08, "HISS": 1.06, "r²SCAN": 0.0}, "distance_between_the_minima_u½Å": {"HSE06": 5.3, "DD-r²SCAN": 5.17, "HISS": 4.83, "r²SCAN": 6.76}, "longest_move_of_an_atom_Å": {"HSE06": 0.26, "DD-r²SCAN": 0.26, "HISS": 0.24, "r²SCAN": 0.34}, "part_of_each_relaxation_energy_from_ions_beyond_the_cell_eV": 0.21, "states": [{"charge": 2, "net_spin_μB": 2, "structure_in_HSE06": "One Pt lies 0.30 Å from a 4-fold site of Zn, with 5 O at 2.00 to 2.03 Å. Of the host's other atoms, these have drawn apart: Zn–O from 1.98 to 3.37 Å.", "relaxation_is_a_rough_one_from_an_extended_curve_in": "r²SCAN", "relaxation_energy_eV": {"HSE06": 0.82, "DD-r²SCAN": 0.84, "HISS": 0.94, "r²SCAN": 0.56}, "phonon_energy_meV": {"HSE06": 13, "DD-r²SCAN": 13, "HISS": 15, "r²SCAN": 10}, "Huang_Rhys_factor": {"HSE06": 51.0, "DD-r²SCAN": 52.0, "HISS": 50.0, "r²SCAN": 37.0}}, {"charge": 1, "net_spin_μB": 1, "structure_in_HSE06": "One Pt lies 0.43 Å from a 4-fold site of Zn, with 5 O at 2.03 to 2.21 Å. Of the host's other atoms, these have drawn apart: Zn–O from 1.98 to 3.29 Å.", "relaxation_energy_eV": {"HSE06": 1.05, "DD-r²SCAN": 1.07, "HISS": 1.11, "r²SCAN": 0.78}, "phonon_energy_meV": {"HSE06": 19, "DD-r²SCAN": 19, "HISS": 20, "r²SCAN": 16}, "Huang_Rhys_factor": {"HSE06": 48.0, "DD-r²SCAN": 48.0, "HISS": 47.0, "r²SCAN": 39.0}}], "electron_capture": {"reaction": "Pt_Zn(+2) + e⁻ → Pt_Zn(+1)", "centre": "attractive", "energy_released_eV": {"HSE06": 1.82, "DD-r²SCAN": 2.27, "HISS": 2.4, "r²SCAN": 1.26}, "barrier_rests_on_an_extended_curve_in": "HSE06, DD-r²SCAN and HISS", "barrier_on_the_curves_eV": {"HSE06": "0.1 to 0.2, by where the extension begins", "DD-r²SCAN": "0.3 to 0.5, by where the extension begins", "HISS": "0.4 to 0.6, by where the extension begins", "r²SCAN": "not found, as the level stops moving"}, "Marcus's_barrier_eV": {"HSE06": 0.21, "DD-r²SCAN": 0.45, "HISS": 0.46, "r²SCAN": 0.13}, "emitted_light_eV": {"HSE06": 0.77, "DD-r²SCAN": 1.2, "HISS": 1.28, "r²SCAN": 0.48}, "its_width_at_0_K_eV": {"HISS": 0.37}, "absorbed_light_that_frees_the_carrier_eV": {"DD-r²SCAN": 3.11, "HISS": 3.33}, "no_cross_section": "The curves give none."}, "hole_capture": {"reaction": "Pt_Zn(+1) + h⁺ → Pt_Zn(+2)", "centre": "repulsive", "energy_released_eV": {"HSE06": 0.73, "DD-r²SCAN": 1.08, "HISS": 1.06, "r²SCAN": 0.0}, "barrier_on_the_curves_eV": {"HSE06": 0.0, "DD-r²SCAN": 0.02, "HISS": 0.01}, "Marcus's_barrier_eV": {"HSE06": 0.01, "DD-r²SCAN": 0.0, "HISS": 0.0, "r²SCAN": 0.17}, "emitted_light_eV": {"DD-r²SCAN": 0.24, "HISS": 0.13}, "absorbed_light_that_frees_the_carrier_eV": {"HSE06": 1.77, "DD-r²SCAN": 2.15, "HISS": 2.18, "r²SCAN": 0.78}, "doubts_on_the_cross_section": "The coupling was taken at a minimum beyond the stretch over which the curves follow one orbital, so it may be another orbital's.", "direct_multiphonon_cross_section_at_300_K_cm²": {"HSE06": 2.3e-17, "DD-r²SCAN": 1.4e-17, "HISS": 1.8e-17, "r²SCAN": 4.5e-20}, "its_range_among_the_hybrids_in_decades": 0.2, "in_HSE06": {"coupling_eV_per_u½Å": 0.013, "coupling_taken_at": "Pt_Zn(+2)", "Sommerfeld_factor_at_300_K": 0.0015, "coefficient_at_300_K_cm³_per_s": 2.1e-10, "cross_section_cm²": {"150 K": 3.9e-18, "450 K": 4.8e-17}, "its_activation_energy_near_300_K_eV": 0.05}}, "agreement_between_methods": {"the_level_lies": {"in the gap's lower half": "HSE06, DD-r²SCAN, HISS and r²SCAN"}, "the_electron's_capture_is": {"inverted": "HSE06, DD-r²SCAN, HISS and r²SCAN"}, "the_hole's_capture_is": {"not inverted": "HSE06 and r²SCAN", "inverted": "DD-r²SCAN and HISS"}, "range_of_λ_among_the_hybrids_as_percent_of_its_mean": 9}, "atoms_in_HSE06": {"orbital_that_takes_the_carrier": "By Löwdin's projections at x = 0.5 and one k-point, which can make like atoms differ, it has 51% on Pt1 (mostly d), 16% on O3 (mostly p), 16% on O1 (mostly p) and 6% on O2 (mostly p), and 1% on the half of the atoms that is furthest from the defect.", "bonds_and_near_distances_that_change_most_Å_from_+2_to_+1": ["O1–O3 3.46 → 3.85", "O2–Pt1 2.009 → 2.211", "Zn2–O1 2.018 → 1.926", "O3–Zn5 2.018 → 1.927", "O2–Zn1 2.066 → 1.984", "Zn3–O2 2.019 → 1.961", "O2–Zn4 2.018 → 1.963"], "columns": "atom | place at x = 0, in Å from the defect's middle | move to x = 1, in Å | moments at x = 0 and 1, in μB | Bader charges likewise", "nearest_atoms": ["Pt1 | 0.00 0.00 0.00 | -0.23 -0.13 -0.03 | 1.06 0.59 | 1.51 1.22", "O1 | 0.00 -1.99 -0.23 | 0.20 -0.11 -0.01 | 0.26 0.04 | -1.10 -1.18", "O2 | 1.72 1.01 -0.23 | -0.05 -0.03 -0.01 | 0.26 0.23 | -1.10 -1.17", "O3 | -1.72 1.01 -0.22 | -0.01 0.22 -0.01 | 0.26 0.04 | -1.10 -1.18", "O4 | 0.00 0.00 -2.02 | -0.13 -0.07 -0.04 | -0.01 0.00 | -1.16 -1.18", "O5 | 0.00 0.00 2.03 | -0.09 -0.05 0.01 | 0.01 0.00 | -1.16 -1.19", "Zn1 | 1.72 1.01 -2.29 | -0.10 -0.06 0.07 | 0.00 0.00 | 1.31 1.31", "Zn2 | 1.71 -2.88 0.36 | 0.11 -0.05 0.03 | 0.01 0.00 | 1.32 1.31", "Zn3 | 3.35 -0.04 0.36 | -0.09 0.01 -0.03 | 0.01 0.01 | 1.32 1.31", "Zn4 | 1.63 2.94 0.37 | -0.03 -0.08 -0.03 | 0.01 0.01 | 1.32 1.31", "Zn5 | -1.63 2.94 0.37 | 0.01 0.11 0.03 | 0.01 0.00 | 1.32 1.31"]}, "curves_in_HSE06": {"columns": "x | Q in u½Å | the cell's energy in eV above its own minimum, of Pt_Zn(+2) | of Pt_Zn(+1). Brackets mark a point that the curve leaves out, as one charge's electrons are changing their state there or before it, and a dash one that wasn't obtained.", "points": ["-1.63 | -8.62 | 2.610 | –", "-1.26 | -6.68 | 1.424 | –", "-0.91 | -4.85 | 0.664 | –", "-0.51 | -2.71 | 0.173 | (1.144)", "0.00 | 0.00 | 0.000 | (0.837)", "0.25 | 1.32 | 0.033 | 0.526", "0.50 | 2.65 | 0.137 | 0.256", "0.75 | 3.97 | 0.326 | 0.069", "1.00 | 5.30 | 0.613 | 0.000", "1.36 | 7.22 | 1.208 | 0.162", "1.69 | 8.96 | (1.836) | 0.610", "2.04 | 10.80 | – | 1.400", "2.41 | 12.76 | – | 2.592"]}, "host_crystal": {"primitive_cell_Å": ["3.2354 0.0000 0.0000", "-1.6177 2.8020 0.0000", "0.0000 0.0000 5.2115"], "supercell_matrix": [[2, 4, -1], [1, -3, -1], [-4, -3, -1]], "nearest_image_Å": 12.4, "means_over_directions_in_r²SCAN": {"optical_permittivity": 4.36, "static_permittivity": 9.08, "mean_longitudinal_optical_phonon_meV": 70}, "masses_of_one_band_and_valley_in_HSE06": {"electron": {"density_of_states": 0.25, "harmonic_mean": 0.25}, "hole": {"density_of_states": 1.7, "harmonic_mean": 0.7}}}, "notes_on_the_results": {"notes_with_values_in_HSE06_unless_they_name_another_method": ["In the search for starts Pt_Zn(+2) had another spin within 0.1 eV, so its spin is undecided.", "In HSE06, DD-r²SCAN and r²SCAN the carrier changes its orbital on the defect between the minima. The curves keep to one orbital, so barriers beyond that change are less sure.", "In DD-r²SCAN the range of the electron's barrier includes an extension from a point at which two orbitals seem to mix, which tends to be too high.", "In r²SCAN the level stops moving along the line before it reaches the conduction band. An excited state, which an extended curve may follow, or other motions could still take it there, so this doesn't show that electrons are captured slowly."]}, "run_times": ["HSE06 relaxation and search for lower electronic states in our DFT code, 3 runs (140 atoms): 20 to 34 s each on one H100.", "HSE06 in our DFT code: both charges' relaxations, the points of both curves, and the searches for lower electronic states (140 atoms): 220 s on one H100.", "HSE06 relaxation of the perfect supercell, and band edges in the primitive cell, in our DFT code (140 atoms): 13 s on one H200.", "HSE06 electron–phonon couplings with the band edges in our DFT code (140 atoms): 139 s on one H100.", "DD-r²SCAN in our DFT code: both charges' relaxations, the points of both curves, and the searches for lower electronic states (140 atoms): 316 s on one H100.", "DD-r²SCAN relaxation of the perfect supercell, and band edges in the primitive cell, in our DFT code (140 atoms): 16 s on one H100.", "HISS in our DFT code: both charges' relaxations, the points of both curves, and the searches for lower electronic states (140 atoms): 289 s on one H100.", "HISS relaxation of the perfect supercell, and band edges in the primitive cell, in our DFT code (140 atoms): 26 s on one H200.", "r²SCAN in our DFT code: both charges' relaxations, the points of both curves, and the searches for lower electronic states (140 atoms): 1,483 s on 32 vCPUs (AMD EPYC 9755).", "r²SCAN relaxation of the perfect supercell, and band edges in the primitive cell, in our DFT code (140 atoms): 19 s on 32 vCPUs (AMD EPYC 9755)."]}